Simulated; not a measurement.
{"formula": "KBC4O8", "space_group": "Cmcm", "property": "electric field gradients and quadrupole couplings", "method": {"name": "r²SCAN", "program": "dft", "known_error": "In our tests on 74 crystals, 83 quadrupole couplings of various elements lay typically 10% from the measured ones, and within 25% four times in five, though small ones can be far off."}, "notes": ["The gradients are for atoms at rest. Vzz is the tensor's principal value of largest size. A coupling is the size of eQVzz/h, for the isotope's tabulated quadrupole moment Q (Stone, IAEA, INDC(NDS)-0833, 2021). A site's number counts its element's sites in the structure's order.", "The remaining notes are on the crystal's structure and ground state.", "The gap in r²SCAN is typically 20 to 30% too narrow, by our tests."], "caution": "Some of these results are doubtful; see the notes after them.", "structure": {"cell": {"a": 8.243, "b": 10.974, "c": 8.184}, "sites": [["K", "4c", 0, 0.0686, 0.25], ["B", "4c", 0, 0.5695, 0.25], ["C", "8f", 0, 0.2346, 0.6561], ["C", "8g", 0.0932, 0.373, 0.25], ["O", "8f", 0, 0.1458, 0.5697], ["O", "8f", 0, 0.3493, 0.6069], ["O", "8g", 0.1425, 0.4877, 0.25], ["O", "8g", 0.1773, 0.2834, 0.25]], "relaxed_in": "r²SCAN", "starting_structure": "a measured one from the Crystallography Open Database"}, "values": {"sites": {"K": {"Vzz_1e21_V_per_m2": 2.38, "asymmetry": 0.7, "isotope": "39K", "quadrupole_coupling_size_MHz": 3.47, "highest_NQR_line_MHz": 1.87}, "B": {"Vzz_1e21_V_per_m2": -0.49, "asymmetry": 0.24, "Vzz_axis": "along b", "isotope": "11B", "quadrupole_coupling_size_MHz": 0.484, "highest_NQR_line_MHz": 0.244}, "C1": {"Vzz_1e21_V_per_m2": 3.55, "asymmetry": 0.85}, "C2": {"Vzz_1e21_V_per_m2": 3.4, "asymmetry": 0.87}, "O1": {"Vzz_1e21_V_per_m2": -14.3, "asymmetry": 0.06, "isotope": "17O", "quadrupole_coupling_size_MHz": 8.84, "highest_NQR_line_MHz": 2.65}, "O2": {"Vzz_1e21_V_per_m2": 11.4, "asymmetry": 0.01, "isotope": "17O", "quadrupole_coupling_size_MHz": 7.03, "highest_NQR_line_MHz": 2.11}, "O3": {"Vzz_1e21_V_per_m2": 11.3, "asymmetry": 0.0, "isotope": "17O", "quadrupole_coupling_size_MHz": 6.97, "highest_NQR_line_MHz": 2.09}, "O4": {"Vzz_1e21_V_per_m2": -14.7, "asymmetry": 0.02, "isotope": "17O", "quadrupole_coupling_size_MHz": 9.09, "highest_NQR_line_MHz": 2.73}}}, "ground_state": {"method": "r²SCAN", "program": "dft", "energy_above_hull_meV_per_atom": 77, "magnetic_order": "none"}, "notes_on_the_results": {"notes": ["By Löwdin's projections, B's p orbital along the axis of Vzz holds 0.55 electrons, and the two across it 0.56 each on average. These counts move charge from anions to cations, so they compare only between sites with like neighbours, and to about 0.03 electron. In our tests an imbalance of under 0.2 electron followed the gradient poorly.", "Where the asymmetry is near 1, Vzz's sign and axis say little."]}, "run_times": {"this_property": ["r²SCAN single point with electric field gradients (28 atoms, 128 k-points): 8 s on 16 vCPUs (AMD EPYC).", "r²SCAN single point (28 atoms, 128 k-points): 13 s on 16 vCPUs (AMD EPYC).", "Together these used 5.6 vCPU-minutes."]}}